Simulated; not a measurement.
{"formula": "CsI2Br", "space_group": "Pnma", "property": "lattice thermal conductivity", "of": {"temperature_K": 300}, "method": {"name": "the phonons' Boltzmann equation with three-phonon, four-phonon and isotope scattering, and wave-like tunnelling between branches, on forces from r²SCAN+rVV10", "program": "The DFT code, phono3py 4.13 and FourPhonon 1.3, with our own scripts for the force constants", "known_error": "In our test of r²SCAN near 300 K on 7 crystals with such strongly damped phonons, it was typically a factor of 1.4 from the measured value, and mostly too low."}, "notes": ["The crystal is taken as perfectly ordered, and any mixing of its elements on one kind of site, as in a solid solution, would usually lower the conductivity, and greatly if their masses differ widely.", "The conductivity is a mean over directions, for the perfect lattice as it is at 0 K, whether or not that survives to this temperature.", "The force constants were fitted to the forces in 86 randomly displaced supercells, with Born charges found by perturbation theory with r²SCAN.", "The strongest bonds set the cubic forces' share, which says little of a loosely held atom.", "The carriers' medians are weighted by the heat that each mode carries, and that of the free path needn't be the product of the other two. These medians follow whichever modes still carry the heat, so more scattering can raise them.", "Branches are counted from the lowest at each wavevector.", "The phonons' mesh has 441 wavevectors, and a listed mode's share of the heat is that of all its equivalent wavevectors together. The modes nearest Γ also stand for the longer waves that the mesh misses, so their shares, and those of the lowest frequencies, depend on the mesh.", "Tunnelling between branches is in the conductivity, and is left out of the shares of the heat and of the medians.", "An element's sites are numbered in the order in which the structure lists them.", "Wavevectors q are in the reciprocal axes of the conventional cell.", "The values leave out spin–orbit coupling.", "The remaining notes are on the crystal's structure and ground state.", "The gap of a halide in r²SCAN+rVV10 is typically 25 to 35% too narrow, by our tests.", "With spin–orbit coupling a gap in r²SCAN+rVV10 is usually too narrow, so it needn't be nearer the real one than the gap without."], "caution": "Some of these results are doubtful; see the notes after them.", "structure": {"cell": {"a": 10.803, "b": 6.544, "c": 9.627}, "sites": [["Cs", "4c", 0.1642, 0.25, 0.0456], ["I", "4c", 0.1277, 0.25, 0.5476], ["I", "4c", 0.4254, 0.25, 0.7653], ["Br", "4c", 0.3365, 0.25, 0.3632]], "relaxed_in": "r²SCAN+rVV10", "starting_structure": "a calculated one from the Materials Project"}, "values": {"conductivity_W_per_m_K": 0.34, "conductivity_by_axis_W_per_m_K": {"a": 0.35, "b": 0.32, "c": 0.33}, "isotopically_pure_conductivity_W_per_m_K": 0.34, "conductivity_in_100_nm_grains_W_per_m_K": 0.3, "conductivity_by_axis_within_one_100_nm_grain_W_per_m_K": {"a": 0.32, "b": 0.29, "c": 0.3}, "frequency_below_which_heat_is_carried_in_100_nm_grains_cm-1": {"50%": 21, "90%": 52}, "percent_of_heat_by_the_lowest_three_branches_in_100_nm_grains": 61, "lattice_thermal_diffusivity_mm2_per_s": 0.35, "isochoric_heat_capacity_MJ_per_m3_K": 0.96, "heat_carriers": {"median_free_path_nm": 6.8, "median_speed_km_per_s": 1.1, "median_lifetime_ps": 5.7, "percent_of_heat_capacity_that_carries_half_the_heat": 1.5}, "frequency_below_which_heat_is_carried_cm-1": {"50%": 19, "90%": 51}, "percent_of_heat_by_frequency_cm-1": {"0 to 10": 21, "10 to 20": 33, "20 to 30": 20, "30 to 40": 10, "40 to 50": 6, "50 to 60": 6, "60 to 70": 2, "over 70": 3}, "percent_of_heat_by_branch": {"1": 26, "2": 19, "3": 21, "4": 3, "5": 3, "6": 3, "7 to 48": 25}, "modes_that_carry_the_most_heat": [{"branch": 3, "at": "q = (0, 0, 1/7)", "equivalent_wavevectors": 2, "frequency_cm-1": 10, "speed_km_per_s": 1.9, "lifetime_ps": 29, "percent_of_heat": 2.2}, {"branch": 3, "at": "q = (1/7, 1/9, 0)", "equivalent_wavevectors": 4, "frequency_cm-1": 14, "speed_km_per_s": 2.0, "lifetime_ps": 15, "percent_of_heat": 2.2}, {"branch": 3, "at": "q = (1/7, 0, 0)", "equivalent_wavevectors": 2, "frequency_cm-1": 9, "speed_km_per_s": 2.1, "lifetime_ps": 27, "percent_of_heat": 2.1}, {"branch": 3, "at": "q = (1/7, 1/9, 1/7)", "equivalent_wavevectors": 8, "frequency_cm-1": 18, "speed_km_per_s": 1.9, "lifetime_ps": 8.2, "percent_of_heat": 1.9}, {"branch": 1, "at": "q = (0, 1/9, 0)", "equivalent_wavevectors": 2, "frequency_cm-1": 6, "speed_km_per_s": 1.1, "lifetime_ps": 58, "percent_of_heat": 1.8}, {"branch": 1, "at": "q = (1/7, 0, 0)", "equivalent_wavevectors": 2, "frequency_cm-1": 5, "speed_km_per_s": 1.1, "lifetime_ps": 79, "percent_of_heat": 1.8}, {"branch": 3, "at": "q = (0, 1/9, 1/7)", "equivalent_wavevectors": 4, "frequency_cm-1": 15, "speed_km_per_s": 2.0, "lifetime_ps": 11, "percent_of_heat": 1.7}, {"branch": 3, "at": "q = (0, 1/9, 0)", "equivalent_wavevectors": 2, "frequency_cm-1": 12, "speed_km_per_s": 2.1, "lifetime_ps": 15, "percent_of_heat": 1.6}], "heat_capacity_weighted_anharmonic_linewidth_percent_of_frequency": 6.1, "cubic_forces_at_classical_thermal_displacements_percent_of_harmonic": 27, "four_phonon_percent_of_heat_carrying_phonons_scattering": 12, "tunnelling_percent_of_conductivity": 27}, "ground_state": {"method": "r²SCAN+rVV10", "program": "dft", "energy_above_hull_meV_per_atom": 0, "magnetic_order": "none"}, "notes_on_the_results": {"notes": ["The conductivity would be 11% higher without four-phonon scattering, and unchanged in the relaxation-time approximation.", "Our own correction for the longest sound waves, which phono3py's mesh samples poorly, gives 8% of the conductivity.", "The grains' walls are taken to scatter every phonon. The conductivity in grains includes 0.09 W/(m K) of tunnelling, which was calculated again with the walls' scattering added to the modes' widths. The values by axis within one grain include tunnelling.", "Tunnelling isn't calculated again for the mean values without four-phonon scattering and with one isotope of each element, but is held at 0.09 W/(m K).", "By the fitted force constants, the lowest optical mode at Γ is 29 cm⁻¹, moving the atoms mostly along b, with 47% of its kinetic energy on Cs, 33% on Br and 20% on I (11% on I2); and the lowest mode of the waves that double the cell, at q = (1/2, 0, 1/2), is 17 cm⁻¹, with 42% of its kinetic energy on Cs, 37% on I (25% on I2 and 12% on I1) and 21% on Br. Under 40 cm⁻¹ the fit can be off by tens of cm⁻¹, and can hide a weak instability. A mode can be low because its atoms are heavy, so these shares needn't show which atom is held most loosely.", "At 300 K its phonons are strongly damped. Heat then also shifts their frequencies, which is left out, and can change the value by a third or more.", "A separate calculation of its harmonic spectrum, by frozen waves, found no imaginary mode at its own wavevectors."]}, "run_times": {"this_property": ["Drawing of randomly displaced supercells: 2 s on 4 vCPUs (AMD EPYC).", "r²SCAN+rVV10 single point, 90 runs: from 7 s (48 atoms, 2 k-points) to 57 s (80 atoms, 4 k-points) on 16 vCPUs (Intel Xeon), summing to 38 min.", "r²SCAN DFPT permittivity and Born charges with their ground state (16 atoms, 24 k-points, further k-points of its own for the field's response): 32 s on 16 vCPUs (Intel Xeon).", "phono3py and FourPhonon, phonon Boltzmann transport with three-phonon scattering and randomly sampled four-phonon processes, after a fit of force constants to given forces (16 atoms, 441 three-phonon q-points): 2.6 min on 16 vCPUs (Intel Xeon).", "Together these used 11 vCPU-hours."]}}